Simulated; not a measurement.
{"material": "amorphous SiO₂/largely crystalline HfO₂ with an oxide layer of 75% Ra and 25% Dy", "family": "dipole layers between amorphous silica and largely crystalline hafnia", "design": {"dopant": "Ra", "codopant": "Dy", "share": 25}, "added_cations_1e14_per_cm2": {"Dy": 1.81, "Ra": 5.44}, "method": "Learned potentials made this structure. NEP89 quenched the two films, and PET-MAD relaxed them, and then, with every mass set to 25 u, melted the middle of the stack at 5000 K, held it at 3200 K for 4.5 ps, cooled it to 1400 K in 9 ps and then to 100 K, and relaxed it. r²SCAN in our DFT code at 500 eV (PAW, Γ point, dipole correction) then relaxed it for up to 12 steps, towards 0.12 eV/Å. Atoms tagged 0 stayed where the potentials put them, and those tagged 2 moved as one body. The undoped stacks' and crystalline oxides' values were calculated beforehand in our DFT code, with the same PAW files. A threshold shift is the vacuum step of a blank, which is the same stack with a layer of HfO₂, less this stack's. The learned potential is poor for open 4f shells, so it melted Y in place of Dy, and only the DFT relaxation tells the two apart. There Dy is trivalent, with its 4f electrons held in the core, so their levels are left out of the gap.", "check_against_measurements": "This method missed its check: for six elements, differences between mean shifts were 0.32 V off, where 0.25 was allowed and predicting no change gives 0.44. That supports a large change's direction, and not its size. The other quantities are unchecked. Measured with Dy alone, in other stacks: about −0.25 V from a 1 nm cap, of which an unknown share reached the interface (Van Elshocht et al., Journal of Vacuum Science and Technology B 27, 209, 2009). No measured shift was compared for Ra.", "limits": "There is no silicon channel, gate metal or fixed charge, and the layer was put at the interface by hand. The potentials have no explicit long-range electrostatics. PET-MAD's energies favour large dipoles more than r²SCAN's do, so it probably exaggerates differences between layers. The slab's free faces can set its gap. The melt's height is fixed by an assumed volume for each oxide, which the added thickness mostly repeats.", "note": "This is one small glass. Its step scatters from glass to glass by 0.6 to 1.2 V, depending on the layer, so only the mean of many is a prediction. A state's shares are as our DFT code divides it among the atoms, and another division would give other shares.", "caution": "Some of these results are doubtful; see the notes after them.", "zero_of_the_shifts": "The blank only adds HfO₂ to HfO₂, which should shift nothing, yet its vacuum step lies 0.26 ± 0.05 V from that of the stack with no layer, for an unknown cause. So the zero of these shifts is unsure by about that much, and those from the blank were mostly more negative than the measured ones.", "threshold_shift_of_all_cells_V": {"mean": -1.025, "standard_error": 0.08, "cells": 124, "mean_from_the_stack_with_no_layer": -0.768}, "r2SCAN": {"vacuum_step_hafnia_less_silica_eV": -0.544, "slab_gap_eV": 4.28, "highest_filled_state_shares": {"O": 0.95, "Si": 0.01, "Hf": 0.03, "Dy": 0.0, "Ra": 0.01}, "lowest_empty_state_shares": {"O": 0.6, "Si": 0.04, "Hf": 0.1, "Dy": 0.07, "Ra": 0.19}, "threshold_shift_V": -1.233, "largest_force_left_eV_per_angstrom": 0.104, "dopants": {"Dy": {"effective_coordination_number": 4.89, "oxygen_bond_angstrom": 2.228, "share_of_its_oxygens_on_Si": 0.64, "share_of_its_oxygens_on_Hf": 0.55}, "Ra": {"effective_coordination_number": 6.43, "oxygen_bond_angstrom": 2.814, "share_of_its_oxygens_on_Si": 0.31, "share_of_its_oxygens_on_Hf": 0.74}}, "Si_O_Si_bridges": 43, "oxygens_on_one_Si": 10, "O_O_bonds": 0}, "structure_from_the_learned_potentials": {"cell_angstrom": [10.5, 10.5, 30.0], "elements": "O O Si O Si Si Si O O O O Si O O O O O O O Si O Si O Si O Si Si O O Si O Si O O O O O Si O O Si O Si Si O O Si O O O O Si Si O O O Si O Si O O O O O O O O Si O Si Si O O O O O Hf O O Hf Hf Hf O O Hf O O O O O Hf O O Hf Hf Hf Hf O O O O O Hf O Hf O O O Hf O O O O O O O Hf Hf Hf Hf Hf O Hf Hf O O O O O O Hf O O Hf O O O Hf O O Hf O O O Dy O Ra O Ra Ra Dy O O Ra O Ra O Ra O O O", "tags": "10101110010010010110101010010010010000111011101000000100111001110110001011212111111121122221121212111121122121122222111111212111111121111221111111111111111111111", "positions_angstrom": [[3.661, 1.361, 9.968], [4.858, 1.587, 7.544], [4.972, 6.848, 9.436], [4.294, 5.002, 6.622], [0.524, 4.902, 11.727], [4.028, 1.376, 11.556], [6.001, 1.449, 15.53], [9.667, 4.363, 6.027], [8.791, 8.791, 8.17], [3.321, 0.084, 12.336], [9.619, 6.216, 7.69], [8.195, 3.984, 6.648], [4.214, 6.009, 10.599], [8.882, 0.385, 5.076], [7.023, 5.058, 6.291], [10.369, 4.245, 10.338], [2.601, 3.229, 5.811], [8.192, 0.68, 12.11], [8.288, 2.803, 10.652], [2.325, 1.642, 5.912], [5.808, 0.341, 16.658], [7.65, 1.052, 5.921], [4.63, 2.094, 14.997], [9.894, 7.629, 8.426], [6.2, 6.74, 12.745], [5.708, 5.776, 6.879], [1.197, 8.036, 6.151], [1.53, 9.516, 13.784], [0.794, 8.129, 7.748], [0.125, 5.529, 6.596], [5.828, 7.946, 10.295], [8.999, 10.402, 8.176], [2.305, 1.253, 7.515], [6.781, 0.809, 14.21], [0.942, 1.291, 5.169], [7.701, 0.554, 7.473], [5.988, 5.991, 8.467], [3.509, 1.893, 8.422], [5.648, 1.289, 11.811], [8.147, 7.909, 11.51], [3.176, 6.328, 11.812], [0.524, 9.231, 5.298], [6.546, 7.942, 11.748], [6.701, 0.378, 12.638], [3.041, 7.941, 12.054], [8.339, 3.732, 8.244], [2.991, 9.142, 13.169], [3.242, 3.494, 8.431], [4.696, 9.592, 6.988], [5.389, 7.23, 6.218], [7.774, 2.646, 5.868], [4.857, 0.524, 6.286], [4.173, 8.086, 6.895], [8.121, 5.472, 10.321], [3.883, 7.493, 8.389], [3.593, 0.827, 5.303], [8.82, 4.085, 9.762], [7.071, 2.676, 16.04], [9.022, 6.683, 11.002], [1.544, 5.079, 7.256], [6.196, 0.616, 5.388], [1.786, 5.75, 11.248], [0.096, 1.53, 11.242], [10.095, 7.311, 9.988], [0.556, 6.672, 5.53], [8.972, 0.357, 9.683], [0.869, 4.109, 13.083], [10.387, 0.167, 5.656], [2.803, 8.039, 6.034], [2.924, 4.26, 7.026], [9.069, 1.362, 10.907], [10.269, 0.291, 7.266], [5.009, 2.775, 21.6], [8.499, 1.038, 22.109], [6.076, 4.554, 23.101], [2.404, 4.369, 15.839], [1.801, 6.3, 24.078], [5.026, 6.332, 21.564], [9.808, 2.187, 14.042], [1.593, 6.283, 20.332], [8.79, 6.349, 17.147], [3.545, 3.627, 14.121], [5.357, 4.52, 14.747], [8.496, 8.063, 22.087], [9.486, 1.052, 23.855], [7.944, 7.952, 18.169], [9.843, 2.936, 19.223], [6.074, 1.054, 23.108], [8.272, 2.801, 24.202], [3.131, 8.052, 24.039], [6.964, 6.306, 22.482], [9.798, 5.929, 12.221], [3.93, 8.629, 14.402], [1.801, 9.798, 24.081], [4.015, 8.077, 22.223], [6.964, 2.803, 22.483], [1.54, 2.796, 20.315], [8.27, 6.296, 24.198], [7.563, 6.306, 20.483], [0.474, 7.938, 20.655], [7.603, 9.825, 20.448], [9.722, 6.215, 19.021], [9.488, 4.552, 23.843], [2.065, 2.892, 18.396], [0.474, 3.397, 15.086], [3.127, 1.05, 24.029], [0.05, 2.794, 23.139], [9.862, 7.58, 16.119], [6.964, 9.804, 22.486], [8.474, 4.576, 22.122], [2.568, 6.248, 22.207], [8.27, 9.798, 24.208], [0.049, 6.299, 23.142], [0.048, 9.798, 23.151], [6.074, 8.054, 23.11], [0.761, 4.547, 24.915], [4.059, 4.552, 22.148], [3.976, 1.016, 22.181], [8.97, 2.844, 17.418], [8.864, 4.61, 20.133], [6.088, 4.525, 16.682], [9.604, 4.533, 16.136], [9.486, 8.052, 23.851], [8.969, 8.084, 20.022], [3.129, 4.554, 24.027], [2.089, 9.45, 18.254], [3.065, 1.035, 20.3], [2.547, 9.786, 22.208], [3.064, 8.01, 20.379], [3.161, 4.582, 20.154], [3.077, 4.526, 17.876], [5.034, 9.801, 21.554], [0.761, 1.052, 24.924], [9.057, 0.952, 20.104], [8.188, 1.182, 18.217], [4.571, 5.925, 17.01], [0.463, 4.594, 20.729], [1.8, 2.799, 24.076], [0.76, 8.046, 24.923], [7.589, 2.823, 20.504], [1.589, 9.695, 20.127], [2.543, 2.849, 22.178], [7.738, 4.506, 18.081], [0.533, 1.068, 20.653], [0.961, 1.056, 13.066], [7.064, 6.237, 15.975], [5.355, 7.555, 18.986], [2.032, 6.158, 18.373], [5.628, 1.445, 19.177], [7.798, 3.895, 13.36], [5.173, 6.756, 14.585], [9.966, 9.766, 19.302], [6.27, 9.339, 12.537], [1.827, 7.585, 16.217], [4.813, 3.448, 17.772], [2.668, 0.917, 16.787], [3.534, 5.636, 13.261], [8.634, 9.871, 16.343], [2.063, 2.189, 14.54], [3.522, 2.714, 12.299], [0.043, 2.019, 16.567]]}, "structure_after_r2SCAN": {"cell_angstrom": [10.5, 10.5, 30.0], "elements": "O O Si O Si Si Si O O O O Si O O O O O O O Si O Si O Si O Si Si O O Si O Si O O O O O Si O O Si O Si Si O O Si O O O O Si Si O O O Si O Si O O O O O O O O Si O Si Si O O O O O Hf O O Hf Hf Hf O O Hf O O O O O Hf O O Hf Hf Hf Hf O O O O O Hf O Hf O O O Hf O O O O O O O Hf Hf Hf Hf Hf O Hf Hf O O O O O O Hf O O Hf O O O Hf O O Hf O O O Dy O Ra O Ra Ra Dy O O Ra O Ra O Ra O O O", "tags": "10101110010010010110101010010010010000111011101000000100111001110110001011212111111121122221121212111121122121122222111111212111111121111221111111111111111111111", "positions_angstrom": [[3.646, 1.305, 9.91], [4.858, 1.587, 7.544], [4.978, 6.853, 9.427], [4.294, 5.002, 6.622], [0.516, 4.806, 11.618], [3.895, 1.301, 11.512], [5.547, 1.449, 15.333], [9.667, 4.363, 6.027], [8.791, 8.791, 8.17], [3.246, -0.048, 12.148], [9.619, 6.216, 7.69], [8.195, 3.984, 6.648], [4.182, 5.991, 10.529], [8.882, 0.385, 5.076], [7.023, 5.058, 6.291], [10.285, 4.155, 10.276], [2.601, 3.229, 5.811], [8.03, 0.662, 12.085], [8.112, 2.801, 10.644], [2.325, 1.642, 5.912], [5.213, 0.366, 16.45], [7.65, 1.052, 5.921], [4.249, 2.048, 14.621], [9.894, 7.629, 8.426], [6.038, 6.711, 12.714], [5.708, 5.776, 6.879], [1.197, 8.036, 6.151], [1.277, 9.61, 13.482], [0.794, 8.129, 7.748], [0.125, 5.529, 6.596], [5.849, 7.929, 10.274], [8.999, 10.402, 8.176], [2.305, 1.253, 7.515], [6.558, 0.778, 14.19], [0.942, 1.291, 5.169], [7.701, 0.554, 7.473], [5.988, 5.991, 8.467], [3.509, 1.893, 8.422], [5.493, 1.341, 11.827], [8.108, 7.818, 11.642], [3.004, 6.32, 11.607], [0.524, 9.231, 5.298], [6.492, 7.916, 11.77], [6.545, 0.383, 12.619], [2.773, 7.919, 11.814], [8.339, 3.732, 8.244], [2.724, 9.097, 12.96], [3.242, 3.494, 8.431], [4.696, 9.592, 6.988], [5.389, 7.23, 6.218], [7.774, 2.646, 5.868], [4.857, 0.524, 6.286], [4.173, 8.086, 6.895], [8.077, 5.458, 10.351], [3.883, 7.493, 8.389], [3.593, 0.827, 5.303], [8.73, 4.051, 9.788], [6.533, 2.708, 15.89], [9.008, 6.647, 11.038], [1.544, 5.079, 7.256], [6.196, 0.616, 5.388], [1.693, 5.666, 10.946], [-0.047, 1.528, 11.078], [10.026, 7.328, 9.996], [0.556, 6.672, 5.53], [8.81, 0.339, 9.677], [1.067, 4.035, 12.915], [10.387, 0.167, 5.656], [2.803, 8.039, 6.034], [2.924, 4.26, 7.026], [8.903, 1.362, 10.904], [10.269, 0.291, 7.266], [4.26, 2.789, 21.272], [7.724, 1.012, 21.805], [5.306, 4.562, 22.78], [1.913, 4.548, 15.58], [1.031, 6.309, 23.756], [4.269, 6.339, 21.24], [9.559, 2.55, 13.579], [0.818, 6.324, 19.962], [8.262, 6.332, 16.897], [3.044, 3.674, 13.997], [4.815, 4.509, 14.678], [7.722, 8.074, 21.787], [8.716, 1.06, 23.534], [7.368, 7.921, 17.868], [9.203, 2.921, 18.991], [5.304, 1.062, 22.787], [7.502, 2.81, 23.881], [2.36, 8.06, 23.718], [6.194, 6.315, 22.161], [9.837, 5.846, 12.194], [3.584, 8.553, 14.219], [1.031, 9.806, 23.76], [3.232, 8.079, 21.893], [6.194, 2.811, 22.162], [0.811, 2.826, 19.934], [7.5, 6.304, 23.877], [6.841, 6.327, 20.173], [-0.258, 7.98, 20.41], [6.834, 9.803, 20.13], [9.133, 6.229, 18.846], [8.718, 4.561, 23.521], [1.288, 3.013, 17.988], [0.029, 3.342, 15.024], [2.356, 1.058, 23.707], [-0.721, 2.802, 22.818], [9.333, 7.483, 15.827], [6.194, 9.812, 22.165], [7.695, 4.595, 21.819], [1.802, 6.268, 21.885], [7.5, 9.806, 23.887], [-0.722, 6.308, 22.821], [-0.722, 9.806, 22.829], [5.304, 8.062, 22.788], [-0.009, 4.555, 24.594], [3.292, 4.564, 21.834], [3.193, 1.035, 21.844], [8.33, 2.826, 17.167], [8.191, 4.616, 19.868], [5.491, 4.519, 16.6], [9.08, 4.491, 15.948], [8.716, 8.06, 23.53], [8.258, 8.086, 19.747], [2.358, 4.562, 23.706], [1.25, 9.468, 17.897], [2.336, 1.036, 19.899], [1.793, 9.812, 21.892], [2.305, 8.031, 20.04], [2.403, 4.571, 19.853], [2.476, 4.587, 17.668], [4.272, 9.808, 21.214], [-0.009, 1.06, 24.603], [8.372, 0.975, 19.84], [7.548, 1.188, 17.978], [4.066, 5.966, 16.925], [-0.238, 4.592, 20.483], [1.03, 2.807, 23.754], [-0.01, 8.055, 24.601], [6.908, 2.813, 20.226], [0.849, 9.71, 19.782], [1.788, 2.83, 21.855], [7.176, 4.507, 17.894], [-0.168, 1.085, 20.381], [1.044, 1.246, 12.804], [6.579, 6.131, 15.74], [4.766, 7.777, 18.756], [1.338, 6.193, 18.041], [5.043, 1.332, 18.966], [7.342, 4.073, 13.276], [4.809, 6.719, 14.453], [9.239, 9.781, 19.053], [6.152, 9.333, 12.481], [1.333, 7.564, 15.815], [4.147, 3.374, 17.527], [2.388, 0.899, 16.703], [3.31, 5.65, 13.051], [8.356, 9.877, 16.219], [1.666, 2.182, 14.632], [3.069, 2.495, 12.2], [-0.701, 1.887, 16.236]]}, "notes_on_the_results": {"known_limit": "Where our DFT code holds a lanthanide's 4f shell in the core, it uses pslibrary's PAW files with an added f projector. That projector was set by agreement with VASP, so a repeat in VASP isn't wholly independent. "}, "run_times": ["melt and quench of 2 cells with the learned potential PET-MAD, 64 runs (161 atoms): 2,037 to 5,938 s each on 4 vCPUs (AMD EPYC, Intel Xeon).", "r²SCAN relaxation in our DFT code, 127 runs (161 atoms): 320 to 2,757 s each on 16 vCPUs (AMD EPYC, Intel Xeon).", "HSE06 single point in our DFT code, 4 runs (161 atoms): 553 to 1,303 s each on 16 vCPUs (AMD EPYC, Intel Xeon)."]}